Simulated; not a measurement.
{"formula": "Ga3AlSb4", "space_group": "P-43m", "property": "point defect", "of": {"defect": "Si on Ga's site"}, "method": {"name": "HSE06 supercell at one k-point, with the atoms held where r²SCAN+rVV10 left them after a search in PBEsol, and corrected for its size", "program": "VASP 6.6.1, with our DFT code for the band gap and the permittivities, and pydefect 0.10.1 for the correction", "known_error": "Twenty donors' levels were 0.13 eV from measured ones on average, but the eight deeper than 0.1 eV were 0.3 off and the worst 1.2."}, "notes": ["Charges from +1 to −1 were calculated, in a supercell of 48 atoms whose images lie 10.6 Å apart. There, at one mean-value k-point, away from Γ, VASP relaxed nine defect structures with PBEsol, and then, with r²SCAN+rVV10, the best at each charge that the defect held. A relaxation stops, often at its first step in the second functional, once it is predicted to gain under 4 meV more in the first or 8 meV in the second, and that gain is counted. One that runs out of steps may have up to 50 meV left. The size correction (after Kumagai and Oba) uses a static permittivity of 14.8.", "A DX centre isn't ruled out, since the search has missed that deep state of charge −1 in other such donors. Only the nearest neighbours are listed, so longer bonds may be left out.", "A shallow level's depth isn't the hybrid's own, since the model takes its mass and permittivity from the study in r²SCAN.", "The remaining notes are on the crystal's structure and ground state.", "Without spin–orbit coupling, a narrow gap in r²SCAN+rVV10 of a compound of Sb, Te, Hg or Tl can be too wide as well as too narrow.", "With spin–orbit coupling a gap in r²SCAN+rVV10 is usually too narrow, so it needn't be nearer the real one than the gap without."], "values": {"host_band_gap_eV": 1.06, "stable_charges": [1, 0], "transition_levels": [{"charges": "+1/0", "above_valence_band_eV": 1.05, "below_conduction_band_eV": 0.01, "kind": "shallow donor"}]}, "structure": {"cell": {"a": 6.119}, "sites": [["Ga", "3c", 0, 0.5, 0.5], ["Al", "1a", 0, 0, 0], ["Sb", "4e", 0.2507, 0.2507, 0.2507]], "relaxed_in": "r²SCAN+rVV10", "starting_structure": "an ordered model of a disordered alloy, made by putting other elements into a structure from the Materials Project or the Crystallography Open Database and relaxing it with the learned potential PET-OMat"}, "ground_state": {"method": "r²SCAN+rVV10", "program": "our DFT code", "energy_above_hull_meV_per_atom": 2, "magnetic_order": "none"}, "notes_on_the_results": {"notes": ["VASP then ran HSE06 on three of the defect's structures and on the perfect cell, with the atoms held. Those are the states that were stable in r²SCAN or might become so, and the hybrid hasn't tested any other charge. The valence-band top is the perfect cell's highest level, moved by r²SCAN's step from its k-point to the true top, and the gap of 1.1 eV is HSE06's by our DFT code. These values leave out spin–orbit coupling, which narrows the ground state's gap by 0.22 eV.", "As the Fermi level rises through the gap, the defect's charge goes from +1 to 0. (+1/0) is shallow: no deeper state of its electron was found, and a hydrogen-like model with a calculated band mass of 0.18 free-electron masses binds it by roughly 0.011 eV. No negative state was found to be stable in the gap (though the crossing (+1/−1) lies only 0.35 eV inside the conduction band).", "Counting from the valence-band top, the study from r²SCAN+rVV10's energies, in the same gap, has (+1/0) shallow, about 0.011 eV from the conduction-band bottom by a hydrogen-like model.", "At a charge of +1, it has 4 Sb at 2.61 Å, where Ga had 4 Sb at 2.65 Å."]}, "run_times": {"this_property": ["Our DFT code, r²SCAN single point, 2 runs (8 atoms): 6 s (54 k-points) and 10 s (256 k-points) on 4 vCPUs (AMD EPYC).", "Our DFT code, r²SCAN single point with band energies, 3 runs (8 atoms, 5×5×5 k-mesh): from 6 s (bands at 4 k-points) to 12 s (bands at 36 k-points) on 4 vCPUs (AMD EPYC), summing to 27 s.", "Our DFT code, HSE06 single point with band energies (8 atoms, 5×5×5 k-mesh, bands at 2 k-points): 44 s on 16 vCPUs (AMD EPYC).", "Our DFT code, r²SCAN DFPT Γ-point phonons, permittivity and Born charges with their ground state (8 atoms, 256 k-points, 256-point k-mesh for the density and further k-points of its own for the field's response): 49 s on 16 vCPUs (AMD EPYC).", "pydefect, finite-size charge corrections, 10 runs: 2 to 3 s each on 4 vCPUs, summing to 21 s.", "Its runs, timed or not, include those on the perfect crystal, and the semilocal search for the defect's structures."]}}